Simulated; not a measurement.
{"title": "A matched pair for the selective deposition of Ru: Ru(EtCp)₂, with EtOH as the inhibitor, on Ru(0001) and on Si₃N₄", "precursor": "Ru(EtCp)₂ [bis(ethylcyclopentadienyl)ruthenium]", "inhibitor": "EtOH [ethanol]", "co-reactant": "H₂ [hydrogen]", "series": ["Selective deposition: Ru(EtCp)₂ [bis(ethylcyclopentadienyl)ruthenium], after each inhibitor, on two surfaces. The first is bare Ru(0001), and the second is amorphous Si₃N₄ with 4.3 NH₂ and 4.3 NH per nm²", "Selective deposition: Ru(EtCp)₂ [bis(ethylcyclopentadienyl)ruthenium], after EtOH [ethanol], on two surfaces. The first is bare Ru(0001), and the second is each member in turn"], "method": "Plane-wave PAW DFT, on periodic slabs. Learned potentials quenched any glass and proposed the poses and paths, and r²SCAN+rVV10 refined the lowest, so it gives the structures, bond lengths and charges. The other functionals' energies are single points on those structures, with hybrids only where the slab has a gap. A lower pose or path may exist, and only a few sorts of first reaction were searched. On a layer those were up to three sorts at what is left of the surface, and one attack on the inhibitor.", "known_errors": "Such calculations failed our test of whether they predict a measured selectivity. A kinetic rule, which we fixed beforehand, turned their energies into a call of growth on one surface, on the other, or with no selectivity. It was right for 22 of 50 published cases (44%), where always saying “no selectivity” is right for 25. Of the 25 selective cases it got 6 and had 3 backwards, and it called 9 of the other 25 selective. Where all the functionals agreed it was right for 19 of 38. On 24 further cases it got 11, as does that same guess. This tests the slabs, the energies and that rule together, and says nothing of any one energy's accuracy. The simpler comparisons of rates that are given here weren't tested themselves, and neither they nor the methods' agreement should be read as a forecast of whether or where a film grows. Each surface is one small, ideal patch, which is taken to stay as it is. A rate is that of the most reactive site that was found, however scarce, so a face with few such sites can seem as reactive as one with many. Steps, grain boundaries, dirt, later reactions, the precursor's decomposition in the gas and the growth of nuclei are left out, so a ratio of first steps' rates isn't a film's selectivity. This method's transition states missed our check against measurements: r²SCAN+rVV10 put 18 of 19, mostly of small molecules on silicon and metals, lower against the gas than experiments do, and was off by 0.38 eV on average (76% of their mean size, or 3.7 decades in a rate at 250 °C), and rev-vdW-DF2 by 0.30 eV (59%). A second check judged r²SCAN+rVV10's mean errors by pass marks that we fixed beforehand. Its measurements are mostly of small molecules, and its desorptions mostly of weakly bound ones, near 200 K. The 55 free-energy barriers to desorption from metals were 22% off, mostly too high, which passes, but is no better than guessing one value for all (rev-vdW-DF2 was 30% off, mostly too low, and misses). Without Au and Ag r²SCAN+rVV10's error is 32%, which would miss. The 31 on bare oxides and graphite were 18% off, which passes (rev-vdW-DF2 was 29% off, and misses). The 20 prefactors of desorption were 1.5 decades off, mostly too high, which only just passes, but is no better than guessing one value for all. The 16 free-energy barriers to a first reaction on metals were 26% off, mostly too low, which misses (rev-vdW-DF2 was 26% off, mostly too low, and misses). The 14 free-energy barriers to a layer's decomposition on metals were 51% off, mostly too high, which misses, and is no better than guessing one value for all (rev-vdW-DF2 was 50% off, and misses). The worst was four times too high, in a perfect layer that left its fragments no free site, and 3 more layers gave no value. The 10 chances that a precursor reacts at a collision were 4.2 decades off, too high in 8, which misses, and is no better than guessing one value for all (rev-vdW-DF2 was 4.0 decades off, too high in 8, and misses). About half of those references are our estimates from the dose that saturates a face, whereas the calculation is for its best site. The 12 chances that H₂ or CH₄ reacts at a collision with a metal were 1.6 decades off, too high in 12, which passes (rev-vdW-DF2 was 1.0 decades off, too high in 10, and passes). The 43 full layers' densities were 27% off, which misses. On metals the outcome was right for 42 of 43 molecules that react on heating, and 18 of 27 that leave whole, which misses. Another 5 of its slowest cases hadn't ended. No rate was checked for a precursor of Mo, Ru or Hf, on a native oxide, or for any precursor on a layer. The Si₃N₄ slab isn't in its lowest form. The values here count from the slab as it was prepared, unless they say otherwise.", "definitions": "Energies are electronic ones, in eV, with no zero-point term. A binding energy, a top and a reaction energy count from the surface and the molecule apart, and are negative where they lie lower. A reaction's top is its highest saddle, or what stands in for one, and its products may lie higher still. Its barrier is that top above the whole molecule's bound state, as it's given. No barrier was searched between that state and the gas or a path's start, so the desorption barrier is taken as the binding's size. A reaction's values are those of the site where its path was followed, and its product may lie lower at another. A table of the fastest reaction's rates takes each method's own fastest at each temperature. But on a layer each reaction's way in from the gas was followed too, and gives the top where it's the harder step. A layer's loss counts from the intact layer, with any co-reactant apart. It's that of one of the better-held molecules, so a weaker one may go sooner, and the last ones later. A method that has no value for it is given r²SCAN+rVV10's in the fates. Those and the uptakes are a freshly dosed layer's, before any co-reactant. A star marks what is bound to the surface, and ·H a molecule or ligand that has taken up a hydrogen.", "rates": {"about": "Rates are by transition-state theory, from each named method's energies on r²SCAN+rVV10's structures, with a value for each temperature. The spread is the range of the methods' logarithms. rev-vdW-DF2 and optB88-vdW are close kin, so their agreement shows little. Gases are ideal, with their translation, rigid rotation, symmetry number and spin. Calculated vibrations are r²SCAN+rVV10's harmonic ones, of the whole molecule and of the surface's light atoms that it engages. A small imaginary one counts as real, and any under 50 cm⁻¹ is raised to that. Estimated vibrations come from a rule of ours, which turns a gas's rigid motions into soft vibrations and is fitted to calculated ones, so their prefactors are only typical ones. On 919 calculated states, most of them outside that fit, it misses the free energy's thermal part by 12% on average (about 13-fold in a rate at 280 °C), and by far more with bulky ligands, so it's shifted to match a like calculated state where there is one. For a bulky precursor that is bonded or reacting on an insulator's layer, that shift instead comes from fits of ours to how tightly its structure is held, made on about 4,000 calculated states. With each face left out in turn, they miss those states' thermal part by 5% on average (about threefold in a rate at 250 °C). They're less sure in the most crowded states, and at a top that is no saddle. On a conductor's layer the same fits are used, and are less sure, since they were made on insulators. They're corrected there by half of their mean miss on the clean face, for that precursor or else for others. Every site is taken to cover 0.2 nm², to match the calculated one, to ignore its neighbours and to trap each molecule that strikes it while it's empty. Desorption follows from that by detailed balance. “At once” marks a constant over kT/h, about 10¹³ s⁻¹, where this theory fails and no spread is given. A reaction's rate is how fast an unreacted site is converted for good, if that were its only reaction. A product can fall back until its by-product leaves, or until a further step uses it up, which is assumed to take a second. Only the time that a site spends unreacted is counted, so a rate can exceed that step's. A layer's group that leaves as a molecule counts as lost only once it's in the gas. An H atom that splits off an arriving molecule on a metal is assumed not to return. The rate includes the wait for a molecule, so it can't exceed the collisions, and methods that all reach that limit may still differ on the barrier. Tunnelling, other conformers and a weakly bound molecule's free gliding are left out, so the spread isn't the whole error. These are single steps on an ideal face, and not rates of growth.", "celsius": [150, 250, 350], "pressures_Pa": {"precursor": 10, "inhibitor": 100, "co-reactant": 100}}, "surfaces": {"Ru(0001)": {"is": "bare Ru(0001)", "work_function_eV": {"r²SCAN+rVV10": 5.15}}, "Si₃N₄": {"is": "amorphous Si₃N₄ with 4.3 NH₂ and 4.3 NH per nm²", "note": "This is one patch of 1.2 nm² of one glass, whose sites differ from each other and from other patches'. Its top has tetrahedra that share an edge, which may be unusually reactive.", "slab's_band_edges_from_the_vacuum_eV": {"r²SCAN+rVV10": {"highest_filled": -4.53, "lowest_empty": -0.76}, "HSE06-D3(BJ)": {"highest_filled": -5.15, "lowest_empty": -0.75}}}}, "precursor_on_the_clean_surfaces": {"Ru(0001)": {"cell": "1.01 nm², 64 atoms before the gas, 3×3 k-points and 510 eV", "doubts": ["Some of these results are doubtful; see the notes after them."], "whole_molecule": {"held_by": "3 bonds between its Ru and the face's Ru and 5 bonds between its C and the face's Ru", "shortest_distances_Å": {"its Ru to the face's Ru": 2.56, "its C to the face's Ru": 2.14}, "its_most_stretched_bond": "Ru–C, by 114%", "bader_charge_of_the_bound_molecule_e": -0.38, "binding_energy_eV": {"r²SCAN+rVV10": -3.15, "rev-vdW-DF2": -2.7, "optB88-vdW": -2.62, "spread": "0.53 eV (17%)"}, "vibrations": "calculated", "desorption": {"log10_prefactor_per_second_at_250_C": 18.1, "log10_rate_constant_per_second": {"r²SCAN+rVV10": [-20.3, -13.0, -8.0], "rev-vdW-DF2": [-15.0, -8.6, -4.3], "optB88-vdW": [-14.0, -7.9, -3.7], "spread": [6.3, 5.1, 4.3]}}}, "fastest_reaction_by_r²SCAN+rVV10_at_250_C": {"equation": "Ru(EtCp)₂ → C₁₄H₁₇Ru* + H*, by C–H scission", "doubts": ["Its top is the highest structure on the lowest way through all that DFT's search calculated, and may be no true saddle.", "Some of these results are doubtful; see the notes after them."], "sort": "scission of one of its C–H bonds", "lengths_at_its_top_Å": {"C–H, parting": 1.44}, "bader_charge_of_the_gas's_atoms_at_its_end_e": -0.59, "barrier_eV": {"r²SCAN+rVV10": 0.21, "rev-vdW-DF2": 0.18, "optB88-vdW": 0.22, "spread": "0.04 eV (19%)"}, "reaction_energy_eV": {"r²SCAN+rVV10": -3.94, "rev-vdW-DF2": -3.44, "optB88-vdW": -3.31, "spread": "0.63 eV (16%)"}, "vibrations": "calculated", "log10_prefactor_per_second_at_250_C": 13.0, "notes_on_the_results": {"doubts": ["An approximate top stands in for its transition state, so its rate is rough.", "On its path the molecule comes near its periodic image, so the values include that contact."]}}, "log10_rate_of_the_fastest_reaction_per_site_per_second": {"r²SCAN+rVV10": [4.2, 4.1, 4.1], "rev-vdW-DF2": [4.2, 4.1, 4.1], "optB88-vdW": [4.2, 4.1, 4.1], "spread": [0.0, 0.0, 0.0]}, "other_reactions": [{"equation": "Ru(EtCp)₂ → Ru(EtCp)* + EtCp*", "no_result": "DFT followed it, but its top, its product or its rate was unsound, so its values are left out. As calculated it wasn't clearly faster than those that are given, though it might be."}], "notes_on_the_results": {"doubts": ["The bound molecule comes within 2.3 Å of its periodic image, so its energy includes that contact.", "The bound molecule has a bond far longer than in the gas (Ru–C, by 114%), so it's only loosely called whole. Its binding, and the barriers that count from it, are those of a molecule that has already opened or partly come apart."]}}, "Si₃N₄": {"cell": "1.16 nm², 105 atoms before the gas, 1×1 k-points and 510 eV", "doubts": ["Some of these results are doubtful; see the notes after them."], "whole_molecule": {"held_by": "no bond or hydrogen bond, going by distances", "shortest_distances_Å": {"its H to the face's Si": 2.65}, "bader_charge_of_the_bound_molecule_e": -0.01, "binding_energy_eV": {"r²SCAN+rVV10": -0.91, "rev-vdW-DF2": -0.8, "optB88-vdW": -1.08, "HSE06-D3(BJ)": -1.05, "ωB97M-V": -1.04, "spread": "0.28 eV (31%)"}, "vibrations": "calculated", "desorption": {"log10_prefactor_per_second_at_250_C": 17.6, "log10_rate_constant_per_second": {"r²SCAN+rVV10": [8.0, 9.8, 11.0], "rev-vdW-DF2": [9.3, 10.9, 12.0], "optB88-vdW": [6.0, 8.2, 9.7], "HSE06-D3(BJ)": [6.3, 8.5, 9.9], "ωB97M-V": [6.5, 8.6, 10.0], "spread": [3.3, 2.7, 2.3]}}}, "fastest_reaction_by_r²SCAN+rVV10_at_250_C": {"equation": "N–H* + Ru(EtCp)₂ → N–Ru(EtCp)* + EtCpH", "doubts": ["Some of these results are doubtful; see the notes after them."], "sort": "exchange of its EtCp with the face's N–H", "lengths_at_its_top_Å": {"N–H, parting": 1.43, "H–C, forming": 1.29, "Ru–N, forming": 2.11}, "barrier_eV": {"r²SCAN+rVV10": 2.53, "rev-vdW-DF2": 2.42, "optB88-vdW": 2.37, "HSE06-D3(BJ)": 2.73, "ωB97M-V": 3.03, "spread": "0.66 eV (26%)"}, "reaction_energy_with_the_by_product_in_the_gas_eV": {"r²SCAN+rVV10": 1.74, "rev-vdW-DF2": 1.67, "optB88-vdW": 1.47, "HSE06-D3(BJ)": 1.69, "ωB97M-V": 1.82, "spread": "0.35 eV (20%)"}, "desorption_barrier_of_the_by_product_eV": {"r²SCAN+rVV10": 0.66, "rev-vdW-DF2": 0.56, "optB88-vdW": 0.74, "HSE06-D3(BJ)": 0.54, "ωB97M-V": 0.48, "spread": "0.26 eV (39%)"}, "vibrations": "calculated", "log10_prefactor_per_second_at_250_C": 12.3, "notes_on_the_results": {"doubts": ["A stretch of its way has no located saddle, and a higher one may lie there.", "A path with a saddle 0.18 eV lower was passed over, for its poorer product or its other stages."]}}, "log10_rate_of_the_fastest_reaction_per_site_per_second": {"r²SCAN+rVV10": [-20.0, -16.4, -14.0], "rev-vdW-DF2": [-20.1, -16.5, -14.1], "optB88-vdW": [-16.2, -13.4, -11.4], "HSE06-D3(BJ)": [-20.8, -17.1, -14.5], "ωB97M-V": [-24.4, -20.1, -17.0], "spread": [8.2, 6.7, 5.6]}, "notes_on_the_results": {"doubts": ["The bound molecule comes within 2.7 Å of its periodic image, so its energy includes that contact."]}}}, "inhibitor_on_the_clean_surfaces": {"Ru(0001)": {"cell": "1.01 nm², 64 atoms before the gas, 3×3 k-points and 540 eV", "whole_molecule": {"held_by": "1 bond between its O and the face's Ru", "shortest_distances_Å": {"its O to the face's Ru": 2.25}, "bader_charge_of_the_bound_molecule_e": 0.02, "binding_energy_eV": {"r²SCAN+rVV10": -1.01, "rev-vdW-DF2": -0.82, "optB88-vdW": -0.85, "spread": "0.19 eV (19%)"}, "vibrations": "calculated", "desorption": {"log10_prefactor_per_second_at_250_C": 16.4, "log10_rate_constant_per_second": {"r²SCAN+rVV10": [5.4, 7.5, 8.9], "rev-vdW-DF2": [7.6, 9.3, 10.5], "optB88-vdW": [7.2, 9.0, 10.2], "spread": [2.2, 1.8, 1.6]}}}, "fastest_reaction_by_r²SCAN+rVV10_at_250_C": {"equation": "EtOH → C₂H₅O* + H*, by C–H scission", "doubts": ["Some of these results are doubtful; see the notes after them."], "sort": "scission of one of its C–H bonds", "lengths_at_its_top_Å": {"C–H, parting": 1.52}, "bader_charge_of_the_gas's_atoms_at_its_end_e": -0.55, "barrier_eV": {"r²SCAN+rVV10": 0.56, "rev-vdW-DF2": 0.59, "optB88-vdW": 0.7, "spread": "0.14 eV (25%)"}, "top_eV": {"r²SCAN+rVV10": -0.45, "rev-vdW-DF2": -0.23, "optB88-vdW": -0.15, "spread": "0.30 eV (67%)"}, "vibrations": "calculated", "log10_prefactor_per_second_at_250_C": 12.0, "notes_on_the_results": {"doubts": ["By r²SCAN+rVV10 at 250 °C its H could return within a second, so its rate holds only if that H is carried off."]}}, "log10_rate_of_the_fastest_reaction_per_site_per_second": {"r²SCAN+rVV10": [5.5, 5.4, 5.0], "rev-vdW-DF2": [4.8, 4.2, 3.8], "optB88-vdW": [4.6, 4.0, 3.7], "spread": [0.9, 1.4, 1.3]}, "other_reactions": [{"equation": "EtOH → OEt* + H*, by O–H scission"}]}, "Si₃N₄": {"cell": "1.16 nm², 105 atoms before the gas, 1×1 k-points and 540 eV", "whole_molecule": {"held_by": "1 hydrogen bond between its H and the face's N and 2 hydrogen bonds between its O and the face's H", "shortest_distances_Å": {"its H to the face's N": 1.91, "its O to the face's H": 2.01}, "bader_charge_of_the_bound_molecule_e": -0.04, "binding_energy_eV": {"r²SCAN+rVV10": -0.88, "rev-vdW-DF2": -0.81, "optB88-vdW": -0.9, "HSE06-D3(BJ)": -0.88, "ωB97M-V": -0.84, "spread": "0.09 eV (10%)"}, "vibrations": "calculated", "desorption": {"log10_prefactor_per_second_at_250_C": 16.6, "log10_rate_constant_per_second": {"r²SCAN+rVV10": [7.3, 9.1, 10.3], "rev-vdW-DF2": [8.1, 9.7, 10.8], "optB88-vdW": [7.1, 8.9, 10.1], "HSE06-D3(BJ)": [7.4, 9.1, 10.3], "ωB97M-V": [7.8, 9.5, 10.6], "spread": [1.0, 0.8, 0.7]}}}, "fastest_reaction_by_r²SCAN+rVV10_at_250_C": {"equation": "EtOH → OEt* + H*, by O–H scission, opening one of the face's Si–N bonds", "doubts": ["Some of these results are doubtful; see the notes after them."], "sort": "scission of its O–H bond", "lengths_at_its_top_Å": {"O–H, parting": 1.87, "N–Si, parting": 1.9, "H–N, forming": 1.02, "O–Si, forming": 2.41}, "bader_charge_of_the_gas's_atoms_at_its_end_e": -0.49, "barrier_eV": {"r²SCAN+rVV10": 1.29, "rev-vdW-DF2": 1.23, "optB88-vdW": 1.26, "HSE06-D3(BJ)": 1.37, "ωB97M-V": 1.35, "spread": "0.14 eV (11%)"}, "top_eV": {"r²SCAN+rVV10": 0.41, "rev-vdW-DF2": 0.42, "optB88-vdW": 0.36, "HSE06-D3(BJ)": 0.49, "ωB97M-V": 0.51, "spread": "0.15 eV (37%)"}, "vibrations": "calculated", "log10_prefactor_per_second_at_250_C": 11.8, "notes_on_the_results": {"doubts": ["Its reaction energy is that of a lower form of the product, to which no way was calculated."]}}, "log10_rate_of_the_fastest_reaction_per_site_per_second": {"r²SCAN+rVV10": [-4.8, -3.8, -3.2], "rev-vdW-DF2": [-4.9, -3.9, -3.7], "optB88-vdW": [-4.2, -3.3, -2.9], "HSE06-D3(BJ)": [-5.8, -4.6, -3.9], "ωB97M-V": [-6.0, -4.8, -3.9], "spread": [1.8, 1.5, 1.0]}, "other_reactions": [{"equation": "NH₂* + EtOH → OEt* + NH₃", "r²SCAN+rVV10": {"reaction_energy_with_the_by_product_in_the_gas_eV": -0.73}}]}}, "inhibitor_layers": {"Ru(0001)": {"form": "a layer of C₂H₅O from EtOH, held by O–Ru bonds (EtOH → C₂H₅O* + ½ H₂)", "molecules_in_the_cell": 9, "molecules_per_nm2": 5.7, "height_Å": 4.6, "bonds_to_the_face": {"O–Ru": {"for_each_molecule": 2.6, "mean_Å": 2.17}}, "share_of_the_face_hidden_from_above": 0.93, "widest_opening_from_above_Å": 1.1, "widest_opening_with_one_missing_Å": 1.6, "energy_of_adding_the_first_eV": {"r²SCAN+rVV10": -1.15, "rev-vdW-DF2": -1.01, "optB88-vdW": -1.08, "spread": "0.14 eV (12%)"}, "loss_by_heat": {"equation": "C₂H₅O* → C₂H₄O + H*", "doubts": ["Some of these results are doubtful; see the notes after them."], "top_eV": {"r²SCAN+rVV10": 0.62, "rev-vdW-DF2": 0.59, "optB88-vdW": 0.67, "spread": "0.08 eV (13%)"}, "note": "In r²SCAN+rVV10 its top is crossed far faster than this, and the rate is set by the escape of what leaves.", "reaction_energy_with_the_by_product_adsorbed_eV": {"r²SCAN+rVV10": -0.02, "rev-vdW-DF2": -0.02, "optB88-vdW": 0.07, "spread": "0.09 eV"}, "reaction_energy_with_the_by_product_in_the_gas_eV": {"r²SCAN+rVV10": 1.34, "rev-vdW-DF2": 1.13, "optB88-vdW": 1.29, "spread": "0.21 eV (16%)"}, "vibrations": "calculated", "log10_rate_per_molecule_per_second": {"r²SCAN+rVV10": [3.2, 6.1, 8.0], "rev-vdW-DF2": [5.7, 8.0, 9.2], "optB88-vdW": [4.8, 7.2, 8.6], "spread": [2.5, 1.9, 1.2]}, "notes_on_the_results": {"doubts": ["The layer is crowded, in that its weakest molecule gains 0.6 eV less than a lone one in r²SCAN+rVV10. Any one molecule's loss can relieve that, so a fast loss may only thin the layer."]}}}, "Si₃N₄": {"form": "a layer of C₂H₅O and H from EtOH, held by O–Si bonds, in which each molecule has opened one of the face's own bonds (EtOH → C₂H₅O* + H*)", "doubts": ["Some of these results are doubtful; see the notes after them."], "molecules_in_the_cell": 2, "molecules_per_nm2": 1.7, "height_Å": 3.8, "bonds_to_the_face": {"O–Si": {"for_each_molecule": 1.0, "mean_Å": 1.65}}, "share_of_the_face_hidden_from_above": 0.34, "widest_opening_from_above_Å": 6.7, "widest_opening_with_one_missing_Å": 8.9, "face's_protons_left_in_the_cell": {"N–H": 17}, "energy_of_adding_the_first_eV": {"r²SCAN+rVV10": -1.98, "rev-vdW-DF2": -1.71, "optB88-vdW": -1.88, "HSE06-D3(BJ)": -1.9, "ωB97M-V": -1.98, "spread": "0.27 eV (14%)"}, "notes_on_the_results": {"doubts": ["By r²SCAN+rVV10 this form wouldn't be taken up in 100 s at 100 Pa and then stay for a second, between 100 and 300 °C, so the layer may not form.", "The layer that we call full hides 34% of the face, not counting the face's own groups, and has an opening 6.7 Å wide. One more molecule can be added, and only our criterion on its energy stops the layer there.", "Its first molecule's energy is -1.98 eV in r²SCAN+rVV10, where the separate calculation of its reactions on the clean face gave -1.26, at another site or in another pose or cell."]}}}, "precursor_on_a_full_layer": {"Ru(0001)": {"note": "These take the layer as given, though r²SCAN+rVV10 doesn't show it to stay at 150 or 250 or 350 °C.", "cell": "1.57 nm², with 172 atoms in the slab and its layer, 2×2 k-points and a cutoff of 540 eV", "not_searched": ["The clean face's reaction Ru(EtCp)₂ → Ru(EtCp)* + EtCp* wasn't searched here."], "whole_molecule": {"held_by": "no bond or hydrogen bond, going by distances", "shortest_distances_Å": {"its Ru to an inhibitor's H": 2.95}, "height_of_its_Ru_above_the_undisturbed_layer's_highest_heavy_atom_Å": 3.2, "bader_charge_of_the_bound_molecule_e": 0.02, "binding_energy_eV": {"r²SCAN+rVV10": -0.65, "rev-vdW-DF2": -0.55, "optB88-vdW": -0.86, "spread": "0.31 eV (48%)"}, "vibrations": "estimated", "desorption": {"log10_prefactor_per_second_at_250_C": 18.2, "log10_rate_constant_per_second": {"r²SCAN+rVV10": [11.8, 13.0, "at once"], "rev-vdW-DF2": ["at once", "at once", "at once"], "optB88-vdW": [9.3, 11.0, 12.2]}}}, "fastest_reaction_by_r²SCAN+rVV10_at_250_C": {"equation": "Ru(EtCp)₂ → C₁₄H₁₇Ru* + H*, by C–H scission", "doubts": ["Some of these results are doubtful; see the notes after them."], "sort": "scission of one of its C–H bonds", "lengths_at_its_top_Å": {"C–H, parting": 1.53}, "barrier_eV": {"r²SCAN+rVV10": 1.59, "rev-vdW-DF2": 1.65, "optB88-vdW": 1.74, "spread": "0.15 eV (9%)"}, "top_eV": {"r²SCAN+rVV10": 0.94, "rev-vdW-DF2": 1.09, "optB88-vdW": 0.88, "spread": "0.21 eV (22%)"}, "reaction_energy_eV": {"r²SCAN+rVV10": -0.08, "rev-vdW-DF2": 0.24, "optB88-vdW": 0.04, "spread": "0.32 eV"}, "vibrations": "estimated", "log10_prefactor_per_second_at_250_C": 12.7, "notes_on_the_results": {"doubts": ["By r²SCAN+rVV10 at 250 °C its H could return within a second, so its rate holds only if that H is carried off.", "The search moved inhibitors by up to 2.7 Å across the face, and the energies include that. No barrier to those moves was calculated, so the layer may block more than this shows."]}}, "log10_rate_of_the_fastest_reaction_per_site_per_second": {"r²SCAN+rVV10": [-11.4, -9.6, -8.3], "rev-vdW-DF2": [-13.3, -11.1, -9.6], "optB88-vdW": [-10.8, -9.1, -7.8], "spread": [2.5, 2.0, 1.8]}}, "Si₃N₄": "It wasn't calculated, since this layer isn't shown to stay at any of these temperatures, by any of the methods."}, "precursor_on_a_layer_with_one_molecule_missing": {"Ru(0001)": {"note": "These take the layer as given, though r²SCAN+rVV10 doesn't show it to stay at 150 or 250 or 350 °C.", "cell": "1.57 nm², with 164 atoms in the slab and its layer, 2×2 k-points and a cutoff of 540 eV", "not_searched": ["The clean face's reaction Ru(EtCp)₂ → Ru(EtCp)* + EtCp* wasn't searched here."], "whole_molecule": {"held_by": "no bond or hydrogen bond, going by distances", "shortest_distances_Å": {"its H to an inhibitor's H": 2.19}, "height_of_its_Ru_above_the_undisturbed_layer's_highest_heavy_atom_Å": 3.4, "bader_charge_of_the_bound_molecule_e": 0.01, "binding_energy_eV": {"r²SCAN+rVV10": -0.71, "rev-vdW-DF2": -0.61, "optB88-vdW": -0.88, "spread": "0.27 eV (38%)"}, "vibrations": "estimated", "desorption": {"log10_prefactor_per_second_at_250_C": 18.2, "log10_rate_constant_per_second": {"r²SCAN+rVV10": [11.1, 12.5, "at once"], "rev-vdW-DF2": [12.4, "at once", "at once"], "optB88-vdW": [9.1, 10.9, 12.1], "spread": [3.3, null, null]}}}, "fastest_reaction_by_r²SCAN+rVV10_at_250_C": {"equation": "Ru(EtCp)₂ → C₁₄H₁₇Ru* + H*, by C–H scission", "doubts": ["Some of these results are doubtful; see the notes after them."], "sort": "scission of one of its C–H bonds", "lengths_at_its_top_Å": {"C–H, parting": 1.52}, "barrier_eV": {"r²SCAN+rVV10": 0.86, "rev-vdW-DF2": 1.2, "optB88-vdW": 1.22, "spread": "0.36 eV (42%)"}, "top_eV": {"r²SCAN+rVV10": 0.15, "rev-vdW-DF2": 0.6, "optB88-vdW": 0.35, "spread": "0.45 eV (300%)"}, "reaction_energy_eV": {"r²SCAN+rVV10": -0.28, "rev-vdW-DF2": 0.2, "optB88-vdW": -0.06, "spread": "0.48 eV (171%)"}, "vibrations": "estimated", "log10_prefactor_per_second_at_250_C": 12.3, "notes_on_the_results": {"doubts": ["By r²SCAN+rVV10 at 250 °C its H could return within a second, so its rate holds only if that H is carried off.", "Its saddle wasn't followed down to the reactants and the products.", "The search moved inhibitors by up to 1.6 Å across the face, and the energies include that. No barrier to those moves was calculated, so the layer may block more than this shows."]}}, "log10_rate_of_the_fastest_reaction_per_site_per_second": {"r²SCAN+rVV10": [-2.5, -2.4, -2.3], "rev-vdW-DF2": [-7.8, -6.7, -6.0], "optB88-vdW": [-4.9, -4.3, -3.9], "spread": [5.3, 4.3, 3.7]}}, "Si₃N₄": "It wasn't calculated, since this layer isn't shown to stay at any of these temperatures, by any of the methods."}, "comparison": {"about": "These are calculated steps on ideal slabs, and no forecast of whether or where a film grows, even where the methods agree. A rule that we built on such steps called 22 of 50 published cases of selective deposition rightly (44%), where always saying “no selectivity” gets 25. What follows comes from the same states as the rates above. The precursor's uptake is how often an empty site gains it for at least a second. Where the bound molecule stays that long, every collision is assumed to count, less any that a calculated saddle before that state turns back. Otherwise it's the collisions times the chance of its likeliest reaction that leaves its central atom there. It has a range where a product can fall back or carry that atom off, or where the whole molecule, if it ignored its neighbours, would fill most sites but leaves within a second, as the further step that uses that state up takes a second or no time. Where r²SCAN+rVV10 has a by-product leave within that second, its calculated exit is the further step, and gives no range. By our own criterion the inhibitor stays where a lone molecule takes the layer's form within 100 s at 100 Pa, and then can't return to the gas within a second. A form that loses an H to a metal, or an acidic one to a bare metallic nitride's N or a metal's adsorbed O (whose hop to the metal is assumed), stays instead unless it's over 0.2 eV uphill in free energy, with that H adsorbed or gone as H₂ at 0.1 Pa, and always where we lack the H's energy. The layer is then taken to be complete, unless heat removes one of its molecules, or takes one over the top of a scission on a metal (other than a β hydrogen's), within a second, which may only thin it, and the precursor then has no rate. Nor has it where a form that wouldn't last crosses such a top, or loses one of two fragments other than H, sooner than it returns to the gas. Otherwise, where no form stays the surface is taken to be clean, though a few molecules may still break there, and where only another form does, whose layer wasn't calculated, the precursor has no rate. A layer is full by our own cut-off on what a further molecule gains, and a missing molecule's site is as it was before the inhibitor came. Further bonds, cross-links and reactions of a molecule's leftover ligands are left out, and only a few sorts of loss were searched. A form that has given off a by-product is assumed not to return, though on a hydroxylated oxide it might, by taking a neighbouring OH's proton.", "the_inhibitor's_fate": {"Ru(0001)": {"r²SCAN+rVV10": ["thins or decomposes", "thins or decomposes", "thins or decomposes"], "rev-vdW-DF2": ["thins or decomposes", "thins or decomposes", "thins or decomposes"], "optB88-vdW": ["thins or decomposes", "thins or decomposes", "thins or decomposes"]}, "Si₃N₄": {"r²SCAN+rVV10": ["doesn't stay by the paths that were found", "doesn't stay by the paths that were found", "doesn't stay by the paths that were found"], "rev-vdW-DF2": ["doesn't stay by the paths that were found", "doesn't stay by the paths that were found", "doesn't stay by the paths that were found"], "optB88-vdW": ["doesn't stay by the paths that were found", "doesn't stay by the paths that were found", "doesn't stay by the paths that were found"], "HSE06-D3(BJ)": ["doesn't stay by the paths that were found", "doesn't stay by the paths that were found", "doesn't stay by the paths that were found"], "ωB97M-V": ["doesn't stay by the paths that were found", "doesn't stay by the paths that were found", "doesn't stay by the paths that were found"]}}, "log10_of_the_precursor's_uptake_on_Ru(0001)_over_that_on_Si₃N₄": {"without the inhibitor": {"r²SCAN+rVV10": [24.2, 20.6, 18.1], "rev-vdW-DF2": [24.3, 20.7, 18.2], "optB88-vdW": [20.4, 17.5, 15.5], "spread": [3.9, 3.2, 2.7]}}, "at_250_C": {"the inhibitor": "By r²SCAN+rVV10, on Ru(0001) the inhibitor thins or decomposes, and on Si₃N₄ it doesn't stay by the paths that were found. On Ru(0001) the layer's form lasts only if the H that it loses is carried off. On Ru(0001) heat removes a better-held molecule of the layer in about 10^-6 s (C₂H₅O* → C₂H₄O + H*, +1.3 eV). What that leaves can differ from the calculated gap. On Si₃N₄ the inhibitor would react in about 10^3.8 s, so a longer dose or a slightly lower barrier would leave some of it. ", "without the inhibitor": "By r²SCAN+rVV10, on Ru(0001) the precursor binds by 3.2 eV and stays, and is assumed to be taken up at every collision, which is an upper limit, as any barrier on its way in is left out. On Ru(0001) its bound state already has a bond far longer than in the gas, and so is partly reacted. On Si₃N₄ the precursor is taken up by reacting (N–H* + Ru(EtCp)₂ → N–Ru(EtCp)* + EtCpH), at under 10^-10 s⁻¹. On Si₃N₄ part of that reaction's way has no calculated top, so the rate may be too high. On Si₃N₄ that reaction may have an easier way than the one that is given, so the rate may be too low. Its calculated uptake is at least tenfold faster on Ru(0001) by all 3 methods."}}, "run_times": {"about": "Measured hours of all the calculations that this pair draws on, most of which other records share. A card is a GPU.", "programs": ["dft", "dft", "PET-MAD-S 1.6.0", "simple-dftd3 1.7"], "r²SCAN+rVV10": {"core_hours": 2064.77, "card_hours": 0.59}, "rev-vdW-DF2": {"core_hours": 263.17}, "optB88-vdW": {"core_hours": 254.86}, "HSE06-D3(BJ)": {"core_hours": 1.67, "card_hours": 0.09}, "ωB97M-V": {"core_hours": 4.08, "card_hours": 0.16}, "searches, and other runs": {"core_hours": 655.74, "card_hours": 0.26}}}